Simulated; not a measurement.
{"formula": "In2S3", "space_group": "Cc", "property": "band gap's change with temperature", "method": {"name": "the non-adiabatic theory of Allen, Heine and Cardona, with r²SCAN's electrons and harmonic phonons from displaced atoms in a supercell, and a learned potential's thermal expansion", "program": "VASP 6.6.1, with our DFT code for the Born charges, the electronic permittivity and the expansion's effect on the gap; UPET 0.3.1 for the learned potentials; phonopy 4.13.0 to test the phonons; and our own scripts for the force constants, the longest polar waves, Fröhlich's estimate and the expansion", "known_error": "In our tests on tetrahedral group IV, III–V and II–VI semiconductors, 12 slopes near 300 K were typically 12% off measurement, mostly too gentle, and 15 zero-point shifts 40% off (most against the values in Miglio et al., arXiv:2011.12765), mostly too large in size, but other crystals may err far more: in LiH the method missed nearly all of the gap's measured fall from 0 to 300 K."}, "notes": ["Each shift, and each change of the cell, is from the static crystal, whose atoms are at rest. A band edge's shift is positive upward in energy. The edges' wave vectors are the ground state's, and a real or warm crystal may order its valleys otherwise. Excitons, spin–orbit coupling and the phonons' anharmonicity are left out.", "The thermal expansion is by the quasi-harmonic approximation to first order, in the learned potential PET-OMAD, on a structure that the potential relaxed and DFT didn't. Its strains are put on the cell that is given, and DFT gives their effect on the gap.", "Such potentials' expansions are typically 10 to 20% off measurement, and sometimes far more, and they often err on which axis expands more.", "The phonons were calculated in one supercell, of 80 atoms and with one wave vector for its electrons, and interpolated to a mesh of 12×12×12, with a correction for longer polar waves.", "A broadening of the levels by 20 meV leaves the polar phonons' part of the slope unsure by about 20%, and usually too steep.", "The interpolation has the atoms' dipoles but not their quadrupoles, which overstates the piezoelectric coupling to sound, and can steepen the gap's fall by a few hundredths of a meV/K.", "The vibrations are calculated without rVV10, in the cell that was relaxed with it.", "Fröhlich's binding, αħω, is what the field of the polar phonons alone would give a carrier at its band edge, and is only for comparison. Its mass is the square of the mean of √m over directions and over the edge's bands, a polar phonon's energy from the edge.", "The gap at 300 K is the ground state's gap plus the shift, so it has that gap's error.", "The remaining notes are on the crystal's structure and ground state.", "The gap in r²SCAN+rVV10 is typically 20 to 30% too narrow, by our tests."], "structure": {"cell": {"a": 6.851, "b": 11.776, "c": 6.816, "beta": 109.52}, "sites": [["In", "4a", 0, 0.083, 0], ["In", "4a", 0.0281, 0.2594, 0.5038], ["S", "4a", 0.1298, 0.4236, 0.354], ["S", "4a", 0.1426, 0.2602, 0.8926], ["S", "4a", 0.167, 0.0824, 0.3885]], "relaxed_in": "r²SCAN+rVV10", "starting_structure": "a calculated one from the Alexandria database"}, "values": {"slope_at_300_K_meV_per_K": -0.83, "zero_point_shift_meV": -136, "shift_at_300_K_meV": -315, "change_from_0_to_300_K_meV": -179, "band_gap_at_300_K_in_r²SCAN+rVV10_eV": 1.2, "by_vibrations_at_a_fixed_lattice": {"slope_at_300_K_meV_per_K": -0.85, "zero_point_shift_meV": -141, "shift_at_300_K_meV": -328}, "by_thermal_expansion": {"slope_at_300_K_meV_per_K": 0.01, "zero_point_shift_meV": 5, "shift_at_300_K_meV": 13}, "valence_edge_at_a_fixed_lattice": {"at": "Γ", "slope_at_300_K_meV_per_K": 0.49, "zero_point_shift_meV": 83, "shift_at_300_K_meV": 190}, "conduction_edge_at_a_fixed_lattice": {"at": "Γ", "slope_at_300_K_meV_per_K": -0.36, "zero_point_shift_meV": -58, "shift_at_300_K_meV": -138}, "frohlich_coupling": {"hole": 1.8, "electron": 0.84}, "frohlich_binding_meV": {"hole": 51, "electron": 23}, "frohlich_mass_m_e": {"hole": 1.1, "electron": 0.22}, "mean_electronic_permittivity": 5.6, "mean_static_permittivity": 10.0, "mean_polar_phonon_meV": 28, "mean_phonon_meV": 24, "rms_displacement_along_one_axis_pm": {"S": {"0 K": 5.7, "300 K": 13.0}, "In": {"0 K": 4.4, "300 K": 12.5}}, "volume_change_in_a_learned_potential_percent": {"0 K": 0.53, "300 K": 1.62}, "axes_change_at_300_K_in_a_learned_potential_percent": {"a": 0.44, "b": 1.0, "c": 0.74}}, "measured": ["Measured on In2S3 (β, I41/amd): band gap 2.1 eV (indirect).", "Measured on In2S3 (β, I41/amd): band gap 2.0 eV (direct).", "Measured on In2S3 (β, I41/amd): band gap 2.0 eV.", "Measured on In2S3 (I41/amd): electronic permittivity 6.5.", "Measured on In2S3 (β, I41/amd): electronic permittivity 6.5 (300 K, n-type).", "Measured on In2S3 (β, I41/amd): static permittivity 13.5 (300 K, n-type).", "Measured on In2S3 (I41/amd): static permittivity 13.5."], "ground_state": {"method": "r²SCAN+rVV10", "program": "our DFT code", "energy_above_hull_meV_per_atom": 67, "band_gap_eV": 1.52, "magnetic_order": "none"}, "notes_on_the_results": {"notes": ["A second learned potential, PET-MAD, gives its own expansion, likewise of a structure that it relaxed, which moves the gap by +2 meV at 0 K and +4 meV at 300 K, with a slope of +0.007 meV/K.", "Halving that mesh moves the shifts at 0 and 300 K by 22 and 3 meV, and the slope by 0.09 meV/K.", "In VASP's runs for the vibrations, the gap between the wave vectors of the ground state's edges is 1.58 eV before any shift.", "The remaining notes are on the crystal's structure and ground state.", "The crystal lies 67 meV per atom above another structure of this formula, a measured one (COD 4000813) in space group I4_1/amd."]}, "run_times": {"this_property": ["Our DFT code, r²SCAN single point (10 atoms, 63 k-points): 12 s on 4 vCPUs (AMD EPYC).", "Our DFT code, r²SCAN DFPT permittivity and Born charges with their ground state (10 atoms, 63 k-points, further k-points of its own for the field's response): 33 s on 16 vCPUs (AMD EPYC).", "The learned potential PET-OMAD, relaxation, and quasi-harmonic phonons in supercells (10-atom unit cell): 87 s on 4 vCPUs (Intel Xeon).", "Our DFT code, r²SCAN+rVV10 single point, 7 runs (10 atoms, 160 k-points): 6 to 14 s each on 16 vCPUs, summing to 74 s.", "Our DFT code, r²SCAN+rVV10 single point with band energies, 5 runs (10 atoms, 32 k-points, bands at 56 k-points): 5 to 9 s each on 16 vCPUs (AMD EPYC), summing to 38 s.", "Our DFT code, r²SCAN+rVV10 single point with band energies, 2 runs (10 atoms, 36 k-points, bands at 44 k-points): 20 to 31 s each on 4 vCPUs (Intel Xeon).", "The learned potential PET-MAD, relaxation, and quasi-harmonic phonons in supercells (10-atom unit cell): 96 s on 4 vCPUs (Intel Xeon)."]}}